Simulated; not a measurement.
{"formula": "SrIn2TiF8", "space_group": "P2/m", "property": "band gap", "method": {"name": "HSE06, without phonons or spin–orbit coupling, but for the values that name the coupling", "program": "dft", "known_error": "We have no test on such crystals, and in our tests on other compounds of early transition metals HSE06 was usually wider than the measured gap, mostly an edge of absorption, by 0.4 to 1.0 eV."}, "notes": ["Coordinates of k are in the reciprocal axes of the conventional cell."], "caution": "The crystal's structure or ground state is in some doubt; see the notes after the results.", "values": {"band_gap_eV": 1.98, "gap_type": "indirect", "valence_top_at": "zone-boundary point k = (0.5, 0, −0.5)", "conduction_bottom_at": "zone-boundary point k = (0.5, 0, 0)", "least_direct_gap_eV": 2.11, "least_direct_gap_at": "zone-boundary point k = (0.5, 0, 0)", "band_gap_with_spin_orbit_eV": 1.97}, "structure": {"cell": {"a": 4.404, "b": 7.228, "c": 6.356, "beta": 94.03}, "sites": [["Sr", "1a", 0, 0, 0], ["In", "2l", 0.5, 0.2577, 0.5], ["Ti", "1b", 0, 0.5, 0], ["F", "2m", 0.4625, 0, 0.2362], ["F", "2n", 0.358, 0.5, 0.1664], ["F", "4o", 0.119, 0.3024, 0.8245]], "relaxed_in": "r²SCAN+U+rVV10 (U = 1.4 eV on Ti)", "starting_structure": "a calculated one from the Alexandria database"}, "ground_state": {"method": "r²SCAN+U+rVV10", "program": "dft", "energy_above_hull_meV_per_atom": 143, "band_gap_eV": 1.35, "magnetic_order": "none"}, "notes_on_the_results": {"notes": ["The gap with spin–orbit coupling is HSE06's, less the 0.01 eV that the coupling takes from the gap in r²SCAN on this structure.", "The remaining notes are on the crystal's structure and ground state.", "The crystal's strongest bonds, judged by their lengths, formed layers before its relaxation, and now form a three-dimensional network."]}, "run_times": {"this_property": ["HSE06 single point with band energies (12 atoms, 72 k-points, bands at 5 k-points): 17 s on 16 vCPUs (AMD EPYC).", "r²SCAN single point, 2 runs (12 atoms): 10 s (48 k-points) and 22 s (200 k-points) on 4 vCPUs (AMD EPYC).", "r²SCAN single point with band energies (12 atoms, 48 k-points, bands at 125 k-points): 9 s on 16 vCPUs (AMD EPYC).", "r²SCAN single point with band energies, 2 runs (12 atoms, 48 k-points): 11 s (bands at 10 k-points) and 15 s (bands at 31 k-points) on 4 vCPUs (AMD EPYC).", "r²SCAN+SOC single point with band energies (12 atoms, 48 k-points, with a search for the band edges over many further k-points): 22 s on 16 vCPUs (AMD EPYC).", "Together these used 17 vCPU-minutes.", "Of these, the runs added for a hybrid functional (methods run: HSE06) used 4.5 vCPU-minutes.", "Of these, the runs added for a study of the band edges with spin–orbit coupling (methods run: r²SCAN, r²SCAN+SOC) used 12 vCPU-minutes.", "A calculation may also rest on runs that weren't added for it."]}}